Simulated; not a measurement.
{"formula": "ScHfIrAu", "space_group": "P4mm", "property": "orbital make-up of the electronic states", "method": {"name": "r²SCAN, with Löwdin's projections of the states", "program": "our DFT code", "known_error": "In our tests on 61 crystals, our DFT code and VASP agreed within 0.05 eV on a centre and 1 point on a share nine times in ten, but another choice of orbitals often changes a share by 10 to 60% of itself, and typically moves a centre by 0.1 eV, or by 0.3 for an early metal's d and 0.7 for a metal's p."}, "notes": ["Our DFT code projects the states on free atoms' orbitals, made orthogonal by Löwdin's method, and our own script averages over energy, so counts and shares are approximate.", "A shell's centre is the mean energy of the middle 80% of its filled states, over all its element's atoms, and its marks are the means around their 10% and 90% points. Its count includes its share of the bonds, so a formally empty shell has one too.", "Energies are from the Fermi level, and states are counted down to −12 eV, or −17 for Sc 3d and Hf 5d. A shell may have gaps between its marks, so its centre is a mean and needn't be a level. Weight in a distant band can pull a mark far out, and the centre too.", "Densities of states are of both spins, and are converged to about 5%, except beside narrow peaks and in dips. Those at the Fermi level are averaged over about 0.1 eV, so beside a steep edge they take in its tail.", "The rest of the states lies in shells that aren't named, such as most elements' outer s, or in no orbital, as between the atoms. Most metals' empty p shells aren't projected on, so their neighbours' counts and shares take in part of that weight.", "The d shell of Sc is wide enough to take in part of the neighbours' states, so its weight in the filled states and at the Fermi level can be too high.", "These states are calculated without spin–orbit coupling, which would split Au 5d, Hf 5d and Ir 5d."], "structure": {"cell": {"a": 3.188, "c": 7.177}, "sites": [["Sc", "1a", 0, 0, 0], ["Hf", "1a", 0, 0, 0.4714], ["Ir", "1b", 0.5, 0.5, 0.2434], ["Au", "1b", 0.5, 0.5, 0.737]], "relaxed_in": "r²SCAN", "starting_structure": "a calculated one from the Alexandria database"}, "values": {"filled_shells": {"Sc 3d": {"electrons_per_atom": 1.8, "centre_eV": -2.71, "lower_mark_eV": -5.6, "upper_mark_eV": -0.3}, "Hf 5d": {"electrons_per_atom": 3.0, "centre_eV": -3.31, "lower_mark_eV": -6.1, "upper_mark_eV": -0.4}, "Ir 5d": {"electrons_per_atom": 8.0, "centre_eV": -3.53, "lower_mark_eV": -5.0, "upper_mark_eV": -2.1}, "Au 5d": {"electrons_per_atom": 9.5, "centre_eV": -5.31, "lower_mark_eV": -6.3, "upper_mark_eV": -3.8}}, "states_at_the_fermi_level_per_eV_per_atom": 0.73, "mean_states_per_eV_per_atom_in_ranges_from_the_fermi_level": {"−1.5 to 0 eV": 0.46, "−0.3 to 0 eV": 0.65, "0 to 0.3 eV": 0.79, "0 to 1.5 eV": 0.94}, "shares_at_the_fermi_level_percent": {"Hf 5d": 33, "Ir 5d": 24, "Sc 3d": 24, "Au 5d": 4, "the rest": 15}, "states_at_the_fermi_level_per_eV_per_atom_of_its_element": {"Sc 3d": 0.69, "Hf 5d": 0.97, "Ir 5d": 0.71, "Au 5d": 0.12}}, "ground_state": {"method": "r²SCAN", "program": "our DFT code", "energy_above_hull_meV_per_atom": 117, "magnetic_order": "none"}, "notes_on_the_results": {"notes": ["Within 1.5 eV of the Fermi level the density of states, per eV and atom and averaged over about 0.1 eV, is highest (1.24) at +0.95 eV. Within 1.5 eV of the Fermi level it is lowest (0.28) at −1.40 eV."]}, "run_times": {"this_property": ["Our DFT code, r²SCAN single point with density of states (4 atoms, 605 k-points, 3,969-point k-mesh for the density of states): 64 s on 4 vCPUs (Intel Xeon)."]}}